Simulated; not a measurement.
{"material": "amorphous Be₁O₀.₆₁N₀.₂₆ on InGaSb₂", "family": "amorphous insulators on silicon, germanium and other cubic channels", "design": {"channel": "InGaSb2", "host": "Be", "guest": null, "share": 0.3, "nitrogen": 0.3}, "what": "band alignment of amorphous Be₁O₀.₆₁N₀.₂₆ and InGaSb₂(001), as the mean of 10 stacks", "method": "A stack is periodic, with two abrupt interfaces on InGaSb₂(001), and has no native oxide, interlayer, hydrogen or fixed charge. Both of the channel's faces end in Ga and In. The insulator has just enough extra anions to take the electrons of the faces' cut bonds. The channel is an unstrained, ordered cell of eight atoms, and not a random alloy. The insulator was melted and quenched between the faces by the learned potential PET-MAD, with every mass set to 25 u, under restraints that keep the channel whole, its back bonds free of anions, the anions apart and the film unpolarised. Then r²SCAN relaxed it for up to about eight steps at one k-point, with the channel's inner planes held, and lined up the two sides by the potentials at their atoms. The insulator's edges are medians over 6 cells of the glass alone, which PET-MAD quenched and r²SCAN relaxed. They are from PBE0 with 1/ε∞ of exact exchange, in one snapshot of PET-MAD's zero-point and 300 K vibrations. The channel's edges are HSE06's at r²SCAN's lattice, with the valence edge raised as spin–orbit coupling raises r²SCAN's. The code is our DFT code, but for the channel's lattice and spin–orbit shift and the glass's ε∞, which are VASP's. The optical permittivity is from r²SCAN in VASP.", "check_against_measurements": {"summary": "This method failed its check, against internal photoemission from one group on 12 channels and photoemission from seven groups on silicon. Between channels, a change in the insulator's conduction edge over the channel's valence edge was 0.68 eV off (root mean square), where 0.5 was allowed and predicting no change gives 0.70. A change of insulator was 0.69 eV off for electrons, against 0.64, and 0.87 for holes, against 0.92. Without silica, both were about twice as far off as predicting no change. Against internal photoemission, the conduction edges of insulators other than silica lay 0.5 eV too low on silicon, on average, and 0.5 eV too high on germanium. Barriers for holes were 0.7 eV too high on average, and Al₂O₃'s and HfO₂'s on silicon 0.9 to 2.3 eV too high. Nine of the alloy channels weren't compared, SiGe among them. The channel's gap, which the barrier for electrons subtracts, is unchecked, as are the density, the permittivity and the bonds.", "properties": {}}, "caveats": ["The potential feels no long-range field, and it sets where the ions near the interface end up, and so the interface's dipole. Melting eight pairs again in r²SCAN moved their mean barriers by up to 0.7 eV, and the standard errors leave that out.", "A stack has a gap if r²SCAN gives it over 0.3 eV at its one k-point. The others are averaged in, and the mean is unsound if they are the majority.", "By our own rule, a cell is partly crystallised if its cations' strongest Bragg peak is over half a perfect crystal's. Glassy ones have 0.15 to 0.4 of it, and some lie between.", "The hybrid's gaps of these glasses can miss those of real films by about 2 eV either way. Silica's is 9.9 eV against a measured 8.9 (Afanas'ev and Stesmans, 2000)."], "caution": "Some of these results are doubtful; see the notes after them.", "percent_of_stacks_with_a_gap": 90.0, "channel_gap_ev": 0.12, "values": {"electron_barrier_ev": 3.756, "hole_barrier_ev": 2.709, "insulator_gap_ev": 6.585, "density_g_cm3": 2.335, "optical_permittivity": 3.076}, "standard_errors_of_sampling": {"electron_barrier_ev": 0.14, "hole_barrier_ev": 0.124, "insulator_gap_ev": 0.084, "density_g_cm3": 0.017, "optical_permittivity": 0.021}, "standard_deviation_between_stacks_ev": 0.318, "with_the_glass_edges_from": {"r2scan": {"electron_barrier_ev": 3.205, "hole_barrier_ev": 1.369}, "hse06": {"electron_barrier_ev": 3.417, "hole_barrier_ev": 2.124}, "dielectric_dependent_pbe0_at_rest": {"electron_barrier_ev": 3.979, "hole_barrier_ev": 2.961}}, "partly_crystallised_but_counted_with_the_rest": {"stacks": "0 of 10", "cells_of_the_glass": "0 of 6"}, "definitions": "The barrier for holes is the channel's valence edge less the insulator's, and that for electrons is the insulator's conduction edge less the channel's. By our own rule, the glass's valence edge passes over one filled level for every 20 anions, which in oxides usually puts it 0.2 to 0.7 eV under the highest, and with nitrogen can put it further. Its conduction edge passes over up to as many empty levels that are spread over fewer than ten atoms.", "notes_on_the_results": {"caveats": ["The channel has next to no gap in this calculation, and any that the real one has would lower the barrier for electrons."]}, "run_times": ["r²SCAN and HSE06 on the channel's crystal in our DFT code (8 atoms): 296 s on 16 vCPUs (Intel Xeon).", "melt, quench and vibrations of the glass with PET-MAD, 6 runs (161 atoms): 1,662 to 3,516 s each on 4 vCPUs (AMD EPYC, Intel Xeon).", "r²SCAN relaxation of the glass in our DFT code, 6 runs (161 atoms): 75 to 212 s each on 16 vCPUs (AMD EPYC).", "levels of the glass in our DFT code, once with HSE06 and twice with dielectric-dependent PBE0, 6 runs (161 atoms): 147 to 275 s each on 16 vCPUs (AMD EPYC).", "melt and quench of the insulator on the channel with PET-MAD, 10 runs (340 atoms): 955 to 3,352 s each on 16 vCPUs (AMD EPYC, Intel Xeon).", "r²SCAN relaxation of the stack in our DFT code, 10 runs (340 atoms): 241 to 837 s each on 16 vCPUs (AMD EPYC, Intel Xeon)."]}